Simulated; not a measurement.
{"formula": "Ca3Pd5In6", "space_group": "Pmmn", "property": "relaxed structure and formation energy", "method": {"name": "r²SCAN", "program": "dft", "known_error": "On alloys and other crystals with few anions or none in our tests, it missed measured formation enthalpies by 0.05 eV per atom and volumes by 1.5% on average. Its competing phases and elements may have used any of our builds. Put on one zero, their energies agreed within 0.13 meV per atom in nine of ten, but about one magnetic run in fifty ended in another state."}, "notes": ["A learned potential took the relaxation's first steps, and DFT finished it. No distortion of lower symmetry was looked for, except any that an order of spins or orbitals brings, so the crystal may be unstable against one.", "The hull is built from a list of measured and predicted phases of these elements, in the same method. Most of those were relaxed by a learned potential and then loosely by DFT, which in a few left the potential's cell as it was.", "In our tests the cohesive energies of 22 transition metals missed by 0.4 eV per atom on average, and a compound carries its elements' errors in proportion.", "The states at the Fermi level are averaged over about 0.1 eV.", "A label such as Ca1 counts that element's sites, in the structure's order.", "The formation energy is relative to fcc Ca, fcc Pd (ferromagnetic in r²SCAN, unlike the real metal; the moments lower that metal by about 10 meV per Pd atom) and tetragonal In.", "Our list of phases has no other structure of this formula, so none was compared."], "values": {"formation_energy_eV_per_atom": -0.691, "energy_above_hull_meV_per_atom": 24, "cohesive_energy_eV_per_atom": 3.63, "band_gap_eV": 0.0, "states_at_fermi_level_per_eV_per_atom": 0.49, "unenhanced_sommerfeld_coefficient_mJ_per_K2_per_mol_of_atoms": 1.16, "density_g_per_cm3": 7.41, "volume_Å3_per_atom": 21.48, "magnetic_order": "none", "dimensions_of_bonding": 3, "is_polar": false, "nearest_neighbours_Å": {"Pd–In": 2.72, "Ca–Pd": 3.09, "Ca–In": 3.11}, "neighbours": {"Ca1": "6 Pd (2 at 3.09 and 4 at 3.40 Å) and 8 In (2 at 3.55, 4 at 3.62 and 2 at 3.78 Å)", "Ca2": "8 In at 3.11 to 3.44 Å and 6 Pd (2 at 3.14, 2 at 3.24 and 2 at 3.57 Å)", "Pd1": "6 In (2 at 2.81, 2 at 2.82 and 2 at 2.94 Å), 2 Pd at 2.85 Å and 4 Ca at 3.57 Å", "Pd2": "5 In (2 at 2.77, 2 at 2.78 and 1 at 2.81 Å), 2 Pd at 2.85 and 3.09 Å and 3 Ca (1 at 3.09 and 2 at 3.24 Å)", "Pd3": "5 In at 2.72 to 2.80 Å and 4 Ca (2 at 3.14 and 2 at 3.40 Å)", "In1": "6 Pd (4 at 2.78 and 2 at 2.94 Å), 2 In at 3.06 Å and 2 Ca at 3.11 Å", "In2": "4 Pd (2 at 2.76 and 2 at 2.82 Å), 4 In at 3.09 Å and 4 Ca (2 at 3.44 and 2 at 3.78 Å) [1 more In at 3.58 Å]", "In3": "4 Pd (2 at 2.73, 1 at 2.80 and 1 at 2.81 Å), 4 In (2 at 3.09 and 2 at 3.45 Å) and 4 Ca (1 at 3.25, 2 at 3.26 and 1 at 3.55 Å) [distorted cuboctahedron]", "In4": "4 Pd (1 at 2.72, 2 at 2.77 and 1 at 2.81 Å), 3 In (1 at 3.06 and 2 at 3.36 Å) and 5 Ca (2 at 3.21, 1 at 3.31 and 2 at 3.62 Å)"}, "lowest_mixture_of_other_formulas": [{"formula": "CaPdIn2", "space_group": "Cmcm", "share_of_atoms": 0.571, "formation_energy_eV_per_atom": -0.715, "structure_is_from": "the Materials Project"}, {"formula": "CaPd3In2", "space_group": "P6mm", "share_of_atoms": 0.429, "formation_energy_eV_per_atom": -0.715, "structure_is_from": "our own calculations"}], "energy_above_that_mixture_meV_per_atom": 24}, "structure": {"origin_choice": 2, "cell": {"a": 4.512, "b": 13.601, "c": 9.802}, "sites": [["Ca", "2a", 0.25, 0.25, 0.2249], ["Ca", "4e", 0.25, 0.5489, 0.2518], ["Pd", "2a", 0.25, 0.25, 0.7069], ["Pd", "4e", 0.25, 0.1365, 0.9513], ["Pd", "4e", 0.25, 0.5907, 0.6395], ["In", "2b", 0.25, 0.75, 0.1002], ["In", "2b", 0.25, 0.75, 0.4651], ["In", "4e", 0.25, 0.0954, 0.5164], ["In", "4e", 0.25, 0.5683, 0.9153]], "relaxed_in": "r²SCAN", "before_relaxation": {"source": "a calculated one from the Alexandria database", "space_group": "Pmmn", "origin_choice": 2, "cell": {"a": 4.474, "b": 13.704, "c": 10.06}, "sites": [["Ca", "2a", 0.25, 0.25, 0.221], ["Ca", "4e", 0.25, 0.5491, 0.2506], ["Pd", "2a", 0.25, 0.25, 0.7036], ["Pd", "4e", 0.25, 0.1361, 0.9459], ["Pd", "4e", 0.25, 0.5937, 0.6456], ["In", "2b", 0.25, 0.75, 0.1022], ["In", "2b", 0.25, 0.75, 0.4687], ["In", "4e", 0.25, 0.0923, 0.5168], ["In", "4e", 0.25, 0.569, 0.9167]]}}, "notes_on_the_results": {"notes": ["No lower state came from starting with parallel or opposed spins."]}, "run_times": {"relaxation_and_ground_state": ["The learned potential PET-MAD, first guess at the structure, which DFT may not use (28 atoms): 10 s on 4 vCPUs (AMD EPYC).", "r²SCAN single point (28 atoms, 16 k-points, spin-polarised): 66 s on 4 vCPUs (Intel Xeon).", "r²SCAN single point, 15 runs: from 18 s to 67 s (both of those: 28 atoms, 60 k-points, spin-polarised, light settings) on 16 vCPUs (Intel Xeon), summing to 9.4 min.", "r²SCAN relaxation, 2 runs (28 atoms, 5 steps): 45 s (144 k-points) and 62 s (72 k-points) on 16 vCPUs (Intel Xeon).", "r²SCAN single point with band energies (28 atoms, 72 k-points, bands at 84 k-points): 39 s on 16 vCPUs (Intel Xeon).", "Together these used 3.2 vCPU-hours."]}}